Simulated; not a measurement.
{"formula": "CaLaFeO4", "space_group": "C222_1", "property": "magnetic ordering temperature, exchange couplings and magnons", "method": {"name": "r²SCAN linear response, with a classical Monte Carlo", "program": "The DFT code and UppASD 6.0.2", "known_error": "On insulators it came within a fifth of the measured ordering temperature for 10 of 16 in our first test, but within a quarter for only 3 of 11 in a second, where it gave 0.5 to 5 times the measured one."}, "notes": ["These values belong to the calculated collinear order, which may well not be the real one, and another order would have others.", "The spins are turned slightly, with all the electrons free to relax, and the energy is mapped on E = −Σ J e·e over pairs of unit vectors, so a positive J favours parallel spins.", "The magnons are from linear spin-wave theory without anisotropy.", "The response is on a k-mesh of 162 points, with 152 empty bands and a smearing of 0.05 eV.", "The response leaves out the U with which the crystal was relaxed.", "The Curie–Weiss temperature is much rougher than an ordering temperature, and can have the wrong sign where couplings compete.", "A coupling's neighbours are the number of such pairs that an atom of its first site has, on average.", "With the same couplings, quantum spins S would have mean-field and Curie–Weiss temperatures (S + 1)/S times as large as these classical ones.", "For Cr, Mn, Fe and Ni, r²SCAN's couplings are about 1.1 to 1.7 times too strong (judging by Alaei et al., arXiv:2504.15764). Classical spins order too low, which partly hides that in the temperature.", "An element's sites are numbered as they come in the structure.", "The remaining notes are on the crystal's structure and ground state.", "In our tests on oxides, the gap in r²SCAN with a U missed measured ones by 0.5 eV on average, and was about as often too wide as too narrow.", "r²SCAN+U can choose the wrong magnetic order, or give one to a crystal that really has none."], "caution": "Some of these results are doubtful; see the notes after them.", "structure": {"cell": {"a": 5.417, "b": 12.479, "c": 5.417}, "sites": [["Ca", "4b", 0, 0.1033, 0.25], ["La", "4b", 0, 0.3913, 0.25], ["Fe", "4b", 0, 0.7544, 0.25], ["O", "4b", 0, 0.5784, 0.25], ["O", "4b", 0, 0.9196, 0.25], ["O", "8c", 0.2149, 0.2438, 0.4641]], "relaxed_in": "r²SCAN+U (U = 2.5 eV on Fe)", "starting_structure": "a calculated one from the Materials Project"}, "values": {"neel_temperature_K": 375, "mean_field_temperature_K": 803, "curie_weiss_temperature_K": -746, "model_keeps_the_order": true, "magnon_bandwidth_meV": 92, "fastest_magnon_speed_km_per_s": 38, "slowest_magnon_speed_km_per_s": 3.2, "mean_spins_with_what_they_induce_μB": {"Fe": 4.74}, "chief_couplings": [{"pair": "Fe–Fe", "distance_Å": 3.83, "neighbours": 4, "spins": "opposed", "J_meV": -49.4}, {"pair": "Fe–Fe", "distance_Å": 6.8, "neighbours": 4, "spins": "parallel", "J_meV": -0.24}, {"pair": "Fe–Fe", "distance_Å": 7.66, "neighbours": 4, "spins": "parallel", "J_meV": 2.0}]}, "measured": ["Measured on CaLaFeO4 (K2NiF4 type): Néel temperature 370 K."], "ground_state": {"method": "r²SCAN+U", "program": "dft", "energy_above_hull_meV_per_atom": 66, "magnetic_order": "antiferromagnetic"}, "notes_on_the_results": {"notes": ["In this calculation it is an insulator. The moment on O2 (0.13 μB) counts as induced, and not as a spin.", "All of one atom's couplings add up to: Fe +208 meV. In such a sum each counts as positive where it favours this order. The model fades them out between 7 and 14 Å, and each sum is of the faded ones, though the chief couplings are given whole. In the model, parallel spins lie 200 meV per spin above this order, with the structure held.", "In the model this order is stable against every small turn, so no spiral, canting or other order lies lower.", "In one direction its order has next to no stiffness, since its layers or chains are hardly coupled or since couplings cancel, and a lone layer or chain of such spins never quite orders. So the Monte Carlo's figure is only an estimate: the temperature at which the order spreads across the finite sample that was simulated, or across one of its layers. Whether and where the real crystal orders would depend on its anisotropy and on quantum fluctuations, which are left out."]}, "run_times": {"this_property": ["r²SCAN single point (14 atoms, 96 k-points, spin-polarised, light settings): 20 s on 4 vCPUs (AMD EPYC).", "r²SCAN single point with exchange couplings (14 atoms, 162 k-points, spin-polarised): 5.7 min on 16 vCPUs (Intel Xeon).", "UppASD, classical Heisenberg Monte Carlo temperature scan with the model's ground state and spin waves (2 spins and 126 couplings per cell, supercells of some thousands of spins): 59 s on 16 vCPUs (AMD EPYC).", "Together these used 1.8 vCPU-hours."]}}